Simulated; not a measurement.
{"material": "Ba in Ru at 850 K", "family": "solutes at the grain boundaries of liners, plugs and other chip metals", "design": {"metal": "Ru", "solute": "Ba", "kelvin": 850}, "subject": "A solute's segregation to high-angle grain boundaries of a metal", "method": "The DFT code: r²SCAN with PAW at 420 eV and Gaussian smearing of 0.2 eV, extrapolated to none, with spin where the host is Co, and a starting spin on solutes that may keep one. One solute lies in a crystal of 96 to 128 atoms, or at one of three high-angle boundaries in a periodic bicrystal of 80 to 112. The learned potential PET-OMat (or PET-MAD, for Ti, and for O and F in Co, Mo and W) picks up to four sites at each, and DFT relaxes them. The boundaries' widths, the harmonic vibrations and the thermal expansion come from such a potential. White and Coghlan's isotherm combines the sites. Each energy is corrected, from DFT's stress, for the strain that the cell would release if the grain could swell or the boundary widen. The boundary's stiffness is the potential's.", "check_against_measurements": {"summary": "No usable free energy of one solute was found measured in any of these metals, so the checks are on others. On fourteen pairs in Cu, Ni, Al, Pt and Nb, the change between two solutes was 0.28 eV off, against 0.46 for predicting no change, and on ten in Fe it was 0.55 against 0.35, mostly since P and S were 1.1 and 0.7 eV too strong, with nearly every large change in the right direction. The measured values were about 0.6 of ours, so the error grows with the strength. Four pairs in hcp metals were checked, which is too few for a verdict. Ca and Y in Mg (−0.37 and −0.25 eV) were near the −0.32 and −0.27 that we derived from single boundaries' profiles (Mouhib 2024, whose own value from the peak is about −0.16, and Robson 2016). Co and Cr in Zr were too strong by 1.2 and 0.5 eV, against tracer diffusion's −0.07 and 0 (Corvalán Moya 2007), and the cause is unchecked. In an as-grown Ru film, which needn't be at equilibrium, one impurity that segregates in our calculation wasn't enriched at the boundaries (Wang and co-workers). Nothing checks the deepest site or the added volume, and the clean boundaries' energies, which the reports print, failed a check against hot metals, by threefold in W and Mo.", "properties": {"free energy of segregation to the boundaries": {"bar": "unchecked", "least_change_taken_as_resolved": "0.7 eV"}}, "failed": {"a clean boundary's energy": "an error in a change of 0.60 in the logarithm, against a bar of 0.30 and 0.50 for predicting no change"}}, "limits": "Three ordered boundaries stand for a polycrystal's. The sites fill independently, so solutes neither attract nor repel one another, beyond their own images 5 to 10 Å away. Whether the solute would dissolve or precipitate isn't tested. A site is set aside if the boundary rebuilds around it and stays so without the solute. In the small cell one grain can slide about 1 Å towards a solute. Such sites are kept, and their number is rough. A solute with no preference comes out near −0.05 eV, since the sites that are counted can make several monolayers. The boundaries in Ti, hcp Co and Au include twins or other boundaries of low energy, since some that are more general rebuild in the potential. r²SCAN in the DFT code gives hcp Co a fault of −75 mJ/m², against a measured 27 (Korner 1983), and magnetises Pd, which is held nonmagnetic here. The causes are unchecked. A solute with spin starts from one state in each cell, and no lower one is sought. In test cells of non-magnetic metals, of which only Cu's had a grain boundary, other starts lowered none by more than 0.13 eV, except Co in Au (0.7 eV). At the twist boundaries of Ti and hcp Co, the k-mesh lacks some of the cell's symmetry along its long axis, which the DFT code may warn of. The effect wasn't measured.", "values": [{"property": "volume that one dissolved atom adds", "value": 12.67, "unit": "Å³"}, {"property": "free energy of segregation to the boundaries", "value": -1.188, "unit": "eV"}, {"property": "segregation energy at the deepest site that was calculated", "value": -2.738, "unit": "eV"}], "free_energy_of_segregation_eV_by_kelvin": {"400": -1.024, "500": -1.06, "600": -1.096, "700": -1.133, "800": -1.17, "900": -1.207}, "report": "Ru is hcp here, with a = 2.704 Å, c = 4.262 Å and a bulk modulus of 339 GPa.\nIn the grain, Ba (in place of one Ru, 12 neighbours at 2.76–2.82 Å and the next at 3.77) changes the volume by +12.67 Å³, or +94% of one Ru atom's. The learned potential PET-OMat relaxed that cell, and r²SCAN relaxed it further.\nThe energy to move one Ba from the grain to each site, without vibrations, so that a negative one attracts it. The learned potential PET-OMat picked and first relaxed these sites, and r²SCAN in the DFT code relaxed them further wherever its forces asked for that. A site's number names a place in that clean boundary, and is the same for every solute in this metal. Its count can take in other sites that are nearly alike.\n  Σ7(21-30) tilt, clean 1.90 J/m² at 0 K:\n    -2.74 eV, counted as 6.6 sites/nm² (in place of one Ru, 0.4 Å from site 2, 10 neighbours at 2.64–3.10 Å and the next at 3.30)\n  (11-22) twin, clean 0.77 J/m² at 0 K:\n    -0.88 eV, counted as 16.9 sites/nm² (in place of one Ru, 0.2 Å from site 1, with like sites only 2.50 Å apart, 11 neighbours at 2.54–2.93 Å and the next at 3.50)\n    -0.86 eV, counted as 8.5 sites/nm² (in place of one Ru, 0.2 Å from site 3, with like sites only 2.65 Å apart, 12 neighbours at 2.67–2.91 Å and the next at 3.64)\n  Σ7(0001) twist, clean 1.19 J/m² at 0 K:\n    -2.07 eV, counted as 4.5 sites/nm² (in place of one Ru, with the grains slid, 10 neighbours at 2.45–2.90 Å and the next at 3.43)\nTo the three boundaries together, at 850 K and a quarter of a monolayer, the free energy of segregation is -1.19 eV. It would be -1.05 without the vibrations and thermal expansion, which are the learned potential's, on the structures that it relaxed.", "cells": [{"cell": "clean grain", "k_mesh": [5, 5, 5], "energy_eV": -565507.420461315, "stress_GPa": [[-0.1759, 0.0, -0.0], [0.0, -0.1759, -0.0], [-0.0, -0.0, -0.1115]], "total_site_moment_bohr_magnetons": 0.0, "start_made_by": "the ideal lattice", "start_angstrom": {"symbols": ["Ru", "Ru", "Ru", "Ru", "Ru", "Ru", "Ru", "Ru", "Ru", "Ru", "Ru", "Ru", "Ru", "Ru", "Ru", "Ru", "Ru", "Ru", "Ru", "Ru", "Ru", "Ru", "Ru", "Ru", "Ru", "Ru", "Ru", "Ru", "Ru", "Ru", "Ru", "Ru", "Ru", "Ru", "Ru", "Ru", "Ru", "Ru", "Ru", "Ru", "Ru", "Ru", "Ru", "Ru", "Ru", "Ru", "Ru", "Ru", "Ru", "Ru", "Ru", "Ru", "Ru", "Ru", "Ru", "Ru", "Ru", "Ru", "Ru", "Ru", "Ru", "Ru", "Ru", "Ru", "Ru", "Ru", "Ru", "Ru", "Ru", "Ru", "Ru", "Ru", "Ru", "Ru", "Ru", "Ru", "Ru", "Ru", "Ru", "Ru", "Ru", "Ru", "Ru", "Ru", "Ru", "Ru", "Ru", "Ru", "Ru", "Ru", "Ru", "Ru", "Ru", "Ru", "Ru", "Ru"], "cell": [[10.8148, 0.0, 0.0], [-5.4074, 9.365892, 0.0], [0.0, 0.0, 12.7848]], "positions": [[0.0, 0.0, 0.0], [0.0, 1.560982, 2.1308], [0.0, 0.0, 4.2616], [0.0, 1.560982, 6.3924], [0.0, 0.0, 8.5232], [0.0, 1.560982, 10.654], [-1.35185, 2.341473, 0.0], [-1.35185, 3.902455, 2.1308], [-1.35185, 2.341473, 4.2616], [-1.35185, 3.902455, 6.3924], [-1.35185, 2.341473, 8.5232], [-1.35185, 3.902455, 10.654], [-2.7037, 4.682946, 0.0], [-2.7037, 6.243928, 2.1308], [-2.7037, 4.682946, 4.2616], [-2.7037, 6.243928, 6.3924], [-2.7037, 4.682946, 8.5232], [-2.7037, 6.243928, 10.654], [-4.05555, 7.024419, 0.0], [-4.05555, 8.585401, 2.1308], [-4.05555, 7.024419, 4.2616], [-4.05555, 8.585401, 6.3924], [-4.05555, 7.024419, 8.5232], [-4.05555, 8.585401, 10.654], [2.7037, 0.0, 0.0], [2.7037, 1.560982, 2.1308], [2.7037, 0.0, 4.2616], [2.7037, 1.560982, 6.3924], [2.7037, 0.0, 8.5232], [2.7037, 1.560982, 10.654], [1.35185, 2.341473, 0.0], [1.35185, 3.902455, 2.1308], [1.35185, 2.341473, 4.2616], [1.35185, 3.902455, 6.3924], [1.35185, 2.341473, 8.5232], [1.35185, 3.902455, 10.654], [0.0, 4.682946, 0.0], [0.0, 6.243928, 2.1308], [0.0, 4.682946, 4.2616], [0.0, 6.243928, 6.3924], [0.0, 4.682946, 8.5232], [0.0, 6.243928, 10.654], [-1.35185, 7.024419, 0.0], [-1.35185, 8.585401, 2.1308], [-1.35185, 7.024419, 4.2616], [-1.35185, 8.585401, 6.3924], [-1.35185, 7.024419, 8.5232], [-1.35185, 8.585401, 10.654], [5.4074, 0.0, 0.0], [5.4074, 1.560982, 2.1308], [5.4074, 0.0, 4.2616], [5.4074, 1.560982, 6.3924], [5.4074, 0.0, 8.5232], [5.4074, 1.560982, 10.654], [4.05555, 2.341473, 0.0], [4.05555, 3.902455, 2.1308], [4.05555, 2.341473, 4.2616], [4.05555, 3.902455, 6.3924], [4.05555, 2.341473, 8.5232], [4.05555, 3.902455, 10.654], [2.7037, 4.682946, 0.0], [2.7037, 6.243928, 2.1308], [2.7037, 4.682946, 4.2616], [2.7037, 6.243928, 6.3924], [2.7037, 4.682946, 8.5232], [2.7037, 6.243928, 10.654], [1.35185, 7.024419, 0.0], [1.35185, 8.585401, 2.1308], [1.35185, 7.024419, 4.2616], [1.35185, 8.585401, 6.3924], [1.35185, 7.024419, 8.5232], [1.35185, 8.585401, 10.654], [8.1111, 0.0, 0.0], [8.1111, 1.560982, 2.1308], [8.1111, 0.0, 4.2616], [8.1111, 1.560982, 6.3924], [8.1111, 0.0, 8.5232], [8.1111, 1.560982, 10.654], [6.75925, 2.341473, 0.0], [6.75925, 3.902455, 2.1308], [6.75925, 2.341473, 4.2616], [6.75925, 3.902455, 6.3924], [6.75925, 2.341473, 8.5232], [6.75925, 3.902455, 10.654], [5.4074, 4.682946, 0.0], [5.4074, 6.243928, 2.1308], [5.4074, 4.682946, 4.2616], [5.4074, 6.243928, 6.3924], [5.4074, 4.682946, 8.5232], [5.4074, 6.243928, 10.654], [4.05555, 7.024419, 0.0], [4.05555, 8.585401, 2.1308], [4.05555, 7.024419, 4.2616], [4.05555, 8.585401, 6.3924], [4.05555, 7.024419, 8.5232], [4.05555, 8.585401, 10.654]]}, "relaxed_by_dft_angstrom": {"symbols": ["Ru", "Ru", "Ru", "Ru", "Ru", "Ru", "Ru", "Ru", "Ru", "Ru", "Ru", "Ru", "Ru", "Ru", "Ru", "Ru", "Ru", "Ru", "Ru", "Ru", "Ru", "Ru", "Ru", "Ru", "Ru", "Ru", "Ru", "Ru", "Ru", "Ru", "Ru", "Ru", "Ru", "Ru", "Ru", "Ru", "Ru", "Ru", "Ru", "Ru", "Ru", "Ru", "Ru", "Ru", "Ru", "Ru", "Ru", "Ru", "Ru", "Ru", "Ru", "Ru", "Ru", "Ru", "Ru", "Ru", "Ru", "Ru", "Ru", "Ru", "Ru", "Ru", "Ru", "Ru", "Ru", "Ru", "Ru", "Ru", "Ru", "Ru", "Ru", "Ru", "Ru", "Ru", "Ru", "Ru", "Ru", "Ru", "Ru", "Ru", "Ru", "Ru", "Ru", "Ru", "Ru", "Ru", "Ru", "Ru", "Ru", "Ru", "Ru", "Ru", "Ru", "Ru", "Ru", "Ru"], "cell": [[10.8148, 0.0, 0.0], [-5.4074, 9.365892, 0.0], [0.0, 0.0, 12.7848]], "positions": [[-0.0, -0.0, -0.0], [0.0, 1.560982, 2.1308], [-0.0, -0.0, 4.2616], [0.0, 1.560982, 6.3924], [-0.0, -0.0, 8.5232], [0.0, 1.560982, 10.654], [-1.35185, 2.341473, -0.0], [-1.35185, 3.902455, 2.1308], [-1.35185, 2.341473, 4.2616], [-1.35185, 3.902455, 6.3924], [-1.35185, 2.341473, 8.5232], [-1.35185, 3.902455, 10.654], [-2.7037, 4.682946, -0.0], [-2.7037, 6.243928, 2.1308], [-2.7037, 4.682946, 4.2616], [-2.7037, 6.243928, 6.3924], [-2.7037, 4.682946, 8.5232], [-2.7037, 6.243928, 10.654], [-4.05555, 7.024419, -0.0], [-4.05555, 8.585401, 2.1308], [-4.05555, 7.024419, 4.2616], [-4.05555, 8.585401, 6.3924], [-4.05555, 7.024419, 8.5232], [-4.05555, 8.585401, 10.654], [2.7037, -0.0, -0.0], [2.7037, 1.560982, 2.1308], [2.7037, -0.0, 4.2616], [2.7037, 1.560982, 6.3924], [2.7037, -0.0, 8.5232], [2.7037, 1.560982, 10.654], [1.35185, 2.341473, -0.0], [1.35185, 3.902455, 2.1308], [1.35185, 2.341473, 4.2616], [1.35185, 3.902455, 6.3924], [1.35185, 2.341473, 8.5232], [1.35185, 3.902455, 10.654], [-0.0, 4.682946, -0.0], [0.0, 6.243928, 2.1308], [-0.0, 4.682946, 4.2616], [0.0, 6.243928, 6.3924], [-0.0, 4.682946, 8.5232], [0.0, 6.243928, 10.654], [-1.35185, 7.024419, -0.0], [-1.35185, 8.585401, 2.1308], [-1.35185, 7.024419, 4.2616], [-1.35185, 8.585401, 6.3924], [-1.35185, 7.024419, 8.5232], [-1.35185, 8.585401, 10.654], [5.4074, -0.0, -0.0], [5.4074, 1.560982, 2.1308], [5.4074, -0.0, 4.2616], [5.4074, 1.560982, 6.3924], [5.4074, -0.0, 8.5232], [5.4074, 1.560982, 10.654], [4.05555, 2.341473, -0.0], [4.05555, 3.902455, 2.1308], [4.05555, 2.341473, 4.2616], [4.05555, 3.902455, 6.3924], [4.05555, 2.341473, 8.5232], [4.05555, 3.902455, 10.654], [2.7037, 4.682946, -0.0], [2.7037, 6.243928, 2.1308], [2.7037, 4.682946, 4.2616], [2.7037, 6.243928, 6.3924], [2.7037, 4.682946, 8.5232], [2.7037, 6.243928, 10.654], [1.35185, 7.024419, -0.0], [1.35185, 8.585401, 2.1308], [1.35185, 7.024419, 4.2616], [1.35185, 8.585401, 6.3924], [1.35185, 7.024419, 8.5232], [1.35185, 8.585401, 10.654], [8.1111, -0.0, -0.0], [8.1111, 1.560982, 2.1308], [8.1111, -0.0, 4.2616], [8.1111, 1.560982, 6.3924], [8.1111, -0.0, 8.5232], [8.1111, 1.560982, 10.654], [6.75925, 2.341473, -0.0], [6.75925, 3.902455, 2.1308], [6.75925, 2.341473, 4.2616], [6.75925, 3.902455, 6.3924], [6.75925, 2.341473, 8.5232], [6.75925, 3.902455, 10.654], [5.4074, 4.682946, -0.0], [5.4074, 6.243928, 2.1308], [5.4074, 4.682946, 4.2616], [5.4074, 6.243928, 6.3924], [5.4074, 4.682946, 8.5232], [5.4074, 6.243928, 10.654], [4.05555, 7.024419, -0.0], [4.05555, 8.585401, 2.1308], [4.05555, 7.024419, 4.2616], [4.05555, 8.585401, 6.3924], [4.05555, 7.024419, 8.5232], [4.05555, 8.585401, 10.654]]}}, {"cell": "grain with one Ba", "site": "in place of one Ru, 12 neighbours at 2.76–2.82 Å and the next at 3.77", "energy_from_the_grain_eV": 0.0, "k_mesh": [5, 5, 5], "energy_eV": -565575.220861645, "stress_GPa": [[-3.3181, -0.0, -0.0], [-0.0, -3.3181, -0.0], [-0.0, -0.0, -3.7741]], "total_site_moment_bohr_magnetons": 0.0, "start_made_by": "relaxation in the learned potential PET-OMat", "start_angstrom": {"symbols": ["Ba", "Ru", "Ru", "Ru", "Ru", "Ru", "Ru", "Ru", "Ru", "Ru", "Ru", "Ru", "Ru", "Ru", "Ru", "Ru", "Ru", "Ru", "Ru", "Ru", "Ru", "Ru", "Ru", "Ru", "Ru", "Ru", "Ru", "Ru", "Ru", "Ru", "Ru", "Ru", "Ru", "Ru", "Ru", "Ru", "Ru", "Ru", "Ru", "Ru", "Ru", "Ru", "Ru", "Ru", "Ru", "Ru", "Ru", "Ru", "Ru", "Ru", "Ru", "Ru", "Ru", "Ru", "Ru", "Ru", "Ru", "Ru", "Ru", "Ru", "Ru", "Ru", "Ru", "Ru", "Ru", "Ru", "Ru", "Ru", "Ru", "Ru", "Ru", "Ru", "Ru", "Ru", "Ru", "Ru", "Ru", "Ru", "Ru", "Ru", "Ru", "Ru", "Ru", "Ru", "Ru", "Ru", "Ru", "Ru", "Ru", "Ru", "Ru", "Ru", "Ru", "Ru", "Ru", "Ru"], "cell": [[10.8148, 0.0, 0.0], [-5.4074, 9.365892, 0.0], [0.0, 0.0, 12.7848]], "positions": [[0.000944, 0.003896, 0.004883], [0.000944, 1.64262, 2.251727], [0.000944, 0.003896, 4.270772], [0.000944, 1.563135, 6.397283], [0.000944, 0.003896, 8.523794], [0.000944, 1.64262, 10.542839], [-1.417006, 2.449485, 0.004883], [-1.356379, 3.916896, 2.16048], [-1.366485, 2.355912, 4.293957], [-1.351009, 3.914158, 6.397283], [-1.366485, 2.355912, 8.500609], [-1.356379, 3.916896, 10.634086], [-2.687642, 4.695569, 0.004883], [-2.696361, 6.237812, 2.16048], [-2.705824, 4.685071, 4.276116], [-2.696047, 6.243832, 6.397283], [-2.705824, 4.685071, 8.51845], [-2.696361, 6.237812, 10.634086], [-3.997489, 6.919013, 0.004883], [-3.98728, 8.550427, 2.251727], [-4.053265, 7.009552, 4.293957], [-4.056115, 8.590169, 6.397283], [-4.053265, 7.009552, 8.500609], [-3.98728, 8.550427, 10.542839], [2.827861, 0.009083, 0.004883], [2.698694, 1.561443, 2.135793], [2.721564, 0.012117, 4.293957], [2.709405, 1.567627, 6.397283], [2.721564, 0.012117, 8.500609], [2.698694, 1.561443, 10.658773], [1.418895, 2.449485, 0.004883], [1.358267, 3.916896, 2.16048], [1.368373, 2.355912, 4.293957], [1.352897, 3.914158, 6.397283], [1.368373, 2.355912, 8.500609], [1.358267, 3.916896, 10.634086], [0.000944, 4.677057, 0.004883], [0.000944, 6.247824, 2.137522], [0.000944, 4.694334, 4.271768], [0.000944, 6.247824, 6.397283], [0.000944, 4.694334, 8.522798], [0.000944, 6.247824, 10.657044], [-1.359381, 7.033208, 0.004883], [-1.339037, 8.588765, 2.16048], [-1.344418, 7.02457, 4.271768], [-1.344094, 8.585484, 6.397283], [-1.344418, 7.02457, 8.522798], [-1.339037, 8.588765, 10.634086], [5.408344, -0.013556, 0.004883], [5.408344, 1.56625, 2.142905], [5.408344, 0.00744, 4.276116], [5.408344, 1.570437, 6.397283], [5.408344, 0.00744, 8.51845], [5.408344, 1.56625, 10.651661], [4.059031, 2.346834, 0.004883], [4.057682, 3.905666, 2.142905], [4.055709, 2.344916, 4.26777], [4.061308, 3.903572, 6.397283], [4.055709, 2.344916, 8.526796], [4.057682, 3.905666, 10.651661], [2.68953, 4.695569, 0.004883], [2.698249, 6.237812, 2.16048], [2.707712, 4.685071, 4.276116], [2.697935, 6.243832, 6.397283], [2.707712, 4.685071, 8.51845], [2.698249, 6.237812, 10.634086], [1.361269, 7.033208, 0.004883], [1.340925, 8.588765, 2.16048], [1.346306, 7.02457, 4.271768], [1.345982, 8.585484, 6.397283], [1.346306, 7.02457, 8.522798], [1.340925, 8.588765, 10.634086], [7.988827, 0.009083, 0.004883], [8.117994, 1.561443, 2.135793], [8.095124, 0.012117, 4.293957], [8.107283, 1.567627, 6.397283], [8.095124, 0.012117, 8.500609], [8.117994, 1.561443, 10.658773], [6.757657, 2.346834, 0.004883], [6.759006, 3.905666, 2.142905], [6.760979, 2.344916, 4.26777], [6.75538, 3.903572, 6.397283], [6.760979, 2.344916, 8.526796], [6.759006, 3.905666, 10.651661], [5.408344, 4.683913, 0.004883], [5.408344, 6.254695, 2.135793], [5.408344, 4.687749, 4.26777], [5.408344, 6.242327, 6.397283], [5.408344, 4.687749, 8.526796], [5.408344, 6.254695, 10.658773], [3.999377, 6.919013, 0.004883], [3.989168, 8.550427, 2.251727], [4.055153, 7.009552, 4.293957], [4.058004, 8.590169, 6.397283], [4.055153, 7.009552, 8.500609], [3.989168, 8.550427, 10.542839]]}, "relaxed_by_dft_angstrom": {"symbols": ["Ba", "Ru", "Ru", "Ru", "Ru", "Ru", "Ru", "Ru", "Ru", "Ru", "Ru", "Ru", "Ru", "Ru", "Ru", "Ru", "Ru", "Ru", "Ru", "Ru", "Ru", "Ru", "Ru", "Ru", "Ru", "Ru", "Ru", "Ru", "Ru", "Ru", "Ru", "Ru", "Ru", "Ru", "Ru", "Ru", "Ru", "Ru", "Ru", "Ru", "Ru", "Ru", "Ru", "Ru", "Ru", "Ru", "Ru", "Ru", "Ru", "Ru", "Ru", "Ru", "Ru", "Ru", "Ru", "Ru", "Ru", "Ru", "Ru", "Ru", "Ru", "Ru", "Ru", "Ru", "Ru", "Ru", "Ru", "Ru", "Ru", "Ru", "Ru", "Ru", "Ru", "Ru", "Ru", "Ru", "Ru", "Ru", "Ru", "Ru", "Ru", "Ru", "Ru", "Ru", "Ru", "Ru", "Ru", "Ru", "Ru", "Ru", "Ru", "Ru", "Ru", "Ru", "Ru", "Ru"], "cell": [[10.8148, 0.0, 0.0], [-5.4074, 9.365892, 0.0], [0.0, 0.0, 12.7848]], "positions": [[0.000944, 0.003896, 0.004883], [0.000944, 1.635938, 2.225041], [0.000944, 0.003896, 4.271975], [0.000944, 1.568564, 6.397283], [0.000944, 0.003896, 8.522591], [0.000944, 1.635938, 10.569525], [-1.41383, 2.448901, 0.004883], [-1.354575, 3.912769, 2.159458], [-1.367212, 2.352254, 4.287932], [-1.351077, 3.914425, 6.397283], [-1.367212, 2.352254, 8.506634], [-1.354575, 3.912769, 10.635108], [-2.689416, 4.694544, 0.004883], [-2.699033, 6.241439, 2.159458], [-2.706332, 4.684778, 4.275969], [-2.69585, 6.243639, 6.397283], [-2.706332, 4.684778, 8.518597], [-2.699033, 6.241439, 10.635108], [-3.996407, 6.922056, 0.004883], [-3.993067, 8.553768, 2.225041], [-4.056796, 7.010752, 4.287932], [-4.051414, 8.587455, 6.397283], [-4.056796, 7.010752, 8.506634], [-3.993067, 8.553768, 10.569525], [2.825767, 0.006625, 0.004883], [2.692125, 1.557651, 2.13738], [2.718759, 0.014575, 4.287932], [2.708744, 1.567246, 6.397283], [2.718759, 0.014575, 8.506634], [2.692125, 1.557651, 10.657186], [1.415718, 2.448901, 0.004883], [1.356463, 3.912769, 2.159458], [1.3691, 2.352254, 4.287932], [1.352965, 3.914425, 6.397283], [1.3691, 2.352254, 8.506634], [1.356463, 3.912769, 10.635108], [0.000944, 4.678864, 0.004883], [0.000944, 6.247824, 2.140372], [0.000944, 4.69143, 4.26934], [0.000944, 6.247824, 6.397283], [0.000944, 4.69143, 8.525226], [0.000944, 6.247824, 10.654194], [-1.357816, 7.032305, 0.004883], [-1.343514, 8.589266, 2.159458], [-1.346933, 7.026021, 4.26934], [-1.343829, 8.585409, 6.397283], [-1.346933, 7.026021, 8.525226], [-1.343514, 8.589266, 10.635108], [5.408344, -0.011507, 0.004883], [5.408344, 1.566563, 2.140423], [5.408344, 0.008025, 4.275969], [5.408344, 1.569198, 6.397283], [5.408344, 0.008025, 8.518597], [5.408344, 1.566563, 10.654143], [4.055069, 2.344547, 0.004883], [4.057953, 3.905509, 2.140423], [4.056144, 2.345167, 4.26713], [4.060235, 3.904191, 6.397283], [4.056144, 2.345167, 8.527436], [4.057953, 3.905509, 10.654143], [2.691304, 4.694544, 0.004883], [2.700921, 6.241439, 2.159458], [2.70822, 4.684778, 4.275969], [2.697738, 6.243639, 6.397283], [2.70822, 4.684778, 8.518597], [2.700921, 6.241439, 10.635108], [1.359704, 7.032305, 0.004883], [1.345402, 8.589266, 2.159458], [1.348821, 7.026021, 4.26934], [1.345717, 8.585409, 6.397283], [1.348821, 7.026021, 8.525226], [1.345402, 8.589266, 10.635108], [7.990921, 0.006625, 0.004883], [8.124563, 1.557651, 2.13738], [8.097929, 0.014575, 4.287932], [8.107944, 1.567246, 6.397283], [8.097929, 0.014575, 8.506634], [8.124563, 1.557651, 10.657186], [6.761619, 2.344547, 0.004883], [6.758735, 3.905509, 2.140423], [6.760544, 2.345167, 4.26713], [6.756453, 3.904191, 6.397283], [6.760544, 2.345167, 8.527436], [6.758735, 3.905509, 10.654143], [5.408344, 4.688487, 0.004883], [5.408344, 6.26228, 2.13738], [5.408344, 4.687246, 4.26713], [5.408344, 6.24309, 6.397283], [5.408344, 4.687246, 8.527436], [5.408344, 6.26228, 10.657186], [3.998295, 6.922056, 0.004883], [3.994955, 8.553768, 2.225041], [4.058684, 7.010752, 4.287932], [4.053302, 8.587455, 6.397283], [4.058684, 7.010752, 8.506634], [3.994955, 8.553768, 10.569525]]}}, {"cell": "clean Σ7(21-30) tilt boundary", "k_mesh": [4, 5, 2], "energy_eV": -518367.3519199305, "stress_GPa": [[-1.9468, 0.0, -0.1943], [0.0, -1.3993, 0.0], [-0.1943, 0.0, 0.2941]], "total_site_moment_bohr_magnetons": 0.0, "start_made_by": "relaxation in the learned potential PET-OMat", "start_angstrom": {"symbols": ["Ru", "Ru", "Ru", "Ru", "Ru", "Ru", "Ru", "Ru", "Ru", "Ru", "Ru", "Ru", "Ru", "Ru", "Ru", "Ru", "Ru", "Ru", "Ru", "Ru", "Ru", "Ru", "Ru", "Ru", "Ru", "Ru", "Ru", "Ru", "Ru", "Ru", "Ru", "Ru", "Ru", "Ru", "Ru", "Ru", "Ru", "Ru", "Ru", "Ru", "Ru", "Ru", "Ru", "Ru", "Ru", "Ru", "Ru", "Ru", "Ru", "Ru", "Ru", "Ru", "Ru", "Ru", "Ru", "Ru", "Ru", "Ru", "Ru", "Ru", "Ru", "Ru", "Ru", "Ru", "Ru", "Ru", "Ru", "Ru", "Ru", "Ru", "Ru", "Ru", "Ru", "Ru", "Ru", "Ru", "Ru", "Ru", "Ru", "Ru", "Ru", "Ru", "Ru", "Ru", "Ru", "Ru", "Ru", "Ru"], "cell": [[8.5232, 0.0, 0.0], [0.0, 7.153318, 0.0], [1.70464, 0.0, 19.963102]], "positions": [[2.776011, 2.467743, 15.39918], [4.81435, 0.773659, 15.719902], [2.808859, 4.809463, 16.422258], [4.910156, 3.308868, 16.615351], [2.728512, 0.270566, 17.133561], [4.891483, 5.930057, 17.470215], [2.756211, 2.788362, 18.078582], [4.881137, 1.284975, 18.338855], [2.767071, 5.379304, 18.95498], [4.892705, 3.832356, 19.229319], [2.755168, 0.773532, 19.828741], [3.191268, 6.391709, 0.158224], [1.053731, 3.332886, 0.757645], [3.179365, 1.785938, 1.031984], [1.065299, 5.880266, 1.648109], [3.190225, 4.376879, 1.908382], [1.054953, 1.235184, 2.516749], [3.217925, 6.894676, 2.853404], [1.03628, 3.856374, 3.371614], [3.137577, 2.355778, 3.564706], [1.132086, 6.391582, 4.267062], [3.170425, 4.697498, 4.587784], [1.891945, 6.044402, 14.569336], [4.115206, 4.350318, 14.248614], [1.859097, 1.232805, 13.546257], [4.0194, 6.885527, 13.353165], [1.939445, 3.847225, 12.834955], [4.038073, 2.353398, 12.4983], [1.911745, 6.365021, 11.889934], [4.048419, 4.861634, 11.62966], [1.900885, 1.802645, 11.013536], [4.036851, 0.255697, 10.739197], [1.912788, 4.350191, 10.139775], [4.033648, 2.81505, 9.847189], [1.909585, 6.909545, 9.247768], [4.045551, 5.362597, 8.973429], [1.898017, 2.303607, 8.357304], [4.034691, 0.800221, 8.097031], [1.908363, 4.811843, 7.488664], [4.006992, 3.318017, 7.15201], [1.927036, 0.279715, 6.6338], [4.087339, 5.932437, 6.440707], [1.83123, 2.814923, 5.738351], [4.054491, 1.120839, 5.417629], [7.037611, 2.467743, 15.39918], [9.07595, 0.773659, 15.719902], [7.070459, 4.809463, 16.422258], [9.171756, 3.308868, 16.615351], [6.990112, 0.270566, 17.133561], [9.153083, 5.930057, 17.470215], [7.017811, 2.788362, 18.078582], [9.142737, 1.284975, 18.338855], [7.028671, 5.379304, 18.95498], [9.154305, 3.832356, 19.229319], [7.016768, 0.773532, 19.828741], [7.452868, 6.391709, 0.158224], [5.315331, 3.332886, 0.757645], [7.440965, 1.785938, 1.031984], [5.326899, 5.880266, 1.648109], [7.451825, 4.376879, 1.908382], [5.316553, 1.235184, 2.516749], [7.479525, 6.894676, 2.853404], [5.29788, 3.856374, 3.371614], [7.399177, 2.355778, 3.564706], [5.393686, 6.391582, 4.267062], [7.432025, 4.697498, 4.587784], [6.153545, 6.044402, 14.569336], [8.376806, 4.350318, 14.248614], [6.120697, 1.232805, 13.546257], [8.281, 6.885527, 13.353165], [6.201045, 3.847225, 12.834955], [8.299673, 2.353398, 12.4983], [6.173345, 6.365021, 11.889934], [8.310019, 4.861634, 11.62966], [6.162485, 1.802645, 11.013536], [8.298451, 0.255697, 10.739197], [6.174388, 4.350191, 10.139775], [8.295248, 2.81505, 9.847189], [6.171185, 6.909545, 9.247768], [8.307151, 5.362597, 8.973429], [6.159617, 2.303607, 8.357304], [8.296291, 0.800221, 8.097031], [6.169963, 4.811843, 7.488664], [8.268592, 3.318017, 7.15201], [6.188636, 0.279715, 6.6338], [8.348939, 5.932437, 6.440707], [6.09283, 2.814923, 5.738351], [8.316091, 1.120839, 5.417629]]}, "relaxed_by_dft_angstrom": {"symbols": ["Ru", "Ru", "Ru", "Ru", "Ru", "Ru", "Ru", "Ru", "Ru", "Ru", "Ru", "Ru", "Ru", "Ru", "Ru", "Ru", "Ru", "Ru", "Ru", "Ru", "Ru", "Ru", "Ru", "Ru", "Ru", "Ru", "Ru", "Ru", "Ru", "Ru", "Ru", "Ru", "Ru", "Ru", "Ru", "Ru", "Ru", "Ru", "Ru", "Ru", "Ru", "Ru", "Ru", "Ru", "Ru", "Ru", "Ru", "Ru", "Ru", "Ru", "Ru", "Ru", "Ru", "Ru", "Ru", "Ru", "Ru", "Ru", "Ru", "Ru", "Ru", "Ru", "Ru", "Ru", "Ru", "Ru", "Ru", "Ru", "Ru", "Ru", "Ru", "Ru", "Ru", "Ru", "Ru", "Ru", "Ru", "Ru", "Ru", "Ru", "Ru", "Ru", "Ru", "Ru", "Ru", "Ru", "Ru", "Ru"], "cell": [[8.5232, 0.0, 0.0], [0.0, 7.153318, 0.0], [1.70464, 0.0, 19.963102]], "positions": [[2.792939, 2.470579, 15.385663], [4.820038, 0.774963, 15.722525], [2.79721, 4.809615, 16.422747], [4.915034, 3.316141, 16.624051], [2.727698, 0.266132, 17.116726], [4.895806, 5.927528, 17.459346], [2.752251, 2.7919, 18.072593], [4.882865, 1.288611, 18.333454], [2.772863, 5.387952, 18.953972], [4.893718, 3.840813, 19.221853], [2.755332, 0.76991, 19.826138], [3.191104, 6.395331, 0.160826], [1.052719, 3.324428, 0.765111], [3.173573, 1.777289, 1.032992], [1.063571, 5.87663, 1.65351], [3.194185, 4.373341, 1.914371], [1.05063, 1.237713, 2.527618], [3.218738, 6.89911, 2.870238], [1.031402, 3.849101, 3.362913], [3.149226, 2.355627, 3.564217], [1.126398, 6.390279, 4.264439], [3.153497, 4.694662, 4.601301], [1.875017, 6.047238, 14.582852], [4.109518, 4.351622, 14.24599], [1.870746, 1.232956, 13.545768], [4.014522, 6.8928, 13.344464], [1.940258, 3.842791, 12.851789], [4.03375, 2.350869, 12.509169], [1.915705, 6.368559, 11.895922], [4.046691, 4.86527, 11.635061], [1.895093, 1.811293, 11.014543], [4.035839, 0.264154, 10.746662], [1.912624, 4.346569, 10.142377], [4.033812, 2.818672, 9.844587], [1.910598, 6.901087, 9.240302], [4.051343, 5.353948, 8.972421], [1.899745, 2.299971, 8.351903], [4.030731, 0.796682, 8.091042], [1.912686, 4.814372, 7.477795], [4.006178, 3.322451, 7.135175], [1.931914, 0.272442, 6.6425], [4.07569, 5.932286, 6.441196], [1.836918, 2.81362, 5.740974], [4.071419, 1.118003, 5.404112], [7.054539, 2.470579, 15.385663], [9.081638, 0.774963, 15.722525], [7.05881, 4.809615, 16.422747], [9.176634, 3.316141, 16.624051], [6.989298, 0.266132, 17.116726], [9.157406, 5.927528, 17.459346], [7.013851, 2.7919, 18.072593], [9.144465, 1.288611, 18.333454], [7.034463, 5.387952, 18.953972], [9.155318, 3.840813, 19.221853], [7.016932, 0.76991, 19.826138], [7.452704, 6.395331, 0.160826], [5.314319, 3.324428, 0.765111], [7.435173, 1.777289, 1.032992], [5.325171, 5.87663, 1.65351], [7.455785, 4.373341, 1.914371], [5.31223, 1.237713, 2.527618], [7.480338, 6.89911, 2.870238], [5.293002, 3.849101, 3.362913], [7.410826, 2.355627, 3.564217], [5.387998, 6.390279, 4.264439], [7.415097, 4.694662, 4.601301], [6.136617, 6.047238, 14.582852], [8.371118, 4.351622, 14.24599], [6.132346, 1.232956, 13.545768], [8.276122, 6.8928, 13.344464], [6.201858, 3.842791, 12.851789], [8.29535, 2.350869, 12.509169], [6.177305, 6.368559, 11.895922], [8.308291, 4.86527, 11.635061], [6.156693, 1.811293, 11.014543], [8.297439, 0.264154, 10.746662], [6.174224, 4.346569, 10.142377], [8.295412, 2.818672, 9.844587], [6.172198, 6.901087, 9.240302], [8.312943, 5.353948, 8.972421], [6.161345, 2.299971, 8.351903], [8.292331, 0.796682, 8.091042], [6.174286, 4.814372, 7.477795], [8.267778, 3.322451, 7.135175], [6.193514, 0.272442, 6.6425], [8.33729, 5.932286, 6.441196], [6.098518, 2.81362, 5.740974], [8.333019, 1.118003, 5.404112]]}}, {"cell": "Σ7(21-30) tilt boundary with one Ba", "site": "in place of one Ru, 0.4 Å from site 2, 10 neighbours at 2.64–3.10 Å and the next at 3.30", "energy_from_the_grain_eV": -2.738, "k_mesh": [4, 5, 2], "energy_eV": -518437.7828830898, "stress_GPa": [[-5.0762, -0.0323, 0.6857], [-0.0323, -3.8385, 1.002], [0.6857, 1.002, -4.7169]], "total_site_moment_bohr_magnetons": 0.0, "start_made_by": "relaxation in the learned potential PET-OMat", "start_angstrom": {"symbols": ["Ru", "Ru", "Ru", "Ru", "Ru", "Ru", "Ru", "Ru", "Ru", "Ru", "Ru", "Ru", "Ru", "Ru", "Ru", "Ru", "Ru", "Ru", "Ru", "Ru", "Ru", "Ru", "Ru", "Ru", "Ru", "Ru", "Ru", "Ru", "Ru", "Ru", "Ru", "Ru", "Ru", "Ru", "Ru", "Ru", "Ru", "Ru", "Ru", "Ru", "Ru", "Ru", "Ba", "Ru", "Ru", "Ru", "Ru", "Ru", "Ru", "Ru", "Ru", "Ru", "Ru", "Ru", "Ru", "Ru", "Ru", "Ru", "Ru", "Ru", "Ru", "Ru", "Ru", "Ru", "Ru", "Ru", "Ru", "Ru", "Ru", "Ru", "Ru", "Ru", "Ru", "Ru", "Ru", "Ru", "Ru", "Ru", "Ru", "Ru", "Ru", "Ru", "Ru", "Ru", "Ru", "Ru", "Ru", "Ru"], "cell": [[8.5232, 0.0, 0.0], [0.0, 7.153318, 0.0], [1.70464, 0.0, 19.963102]], "positions": [[2.831485, 2.495337, 15.361503], [4.845302, 0.827557, 15.723703], [2.860347, 4.847155, 16.418928], [4.965828, 3.362303, 16.592344], [2.774801, 0.315375, 17.09938], [4.955605, 5.98314, 17.425816], [2.809274, 2.844446, 18.022871], [4.946883, 1.352702, 18.300911], [2.838642, 5.458463, 18.913484], [4.963556, 3.902117, 19.164734], [2.828243, 0.842399, 19.777069], [3.2645, 6.476456, 0.11214], [1.128067, 3.39193, 0.680522], [3.257621, 1.858767, 0.983927], [1.141856, 5.976028, 1.574744], [3.282799, 4.452308, 1.798429], [1.144792, 1.327223, 2.459031], [3.29272, 6.991436, 2.84356], [1.097277, 3.994079, 3.162771], [3.364096, 2.42928, 3.519361], [1.150951, 6.474836, 4.236839], [3.291006, 4.912467, 4.426726], [1.812033, 6.022403, 14.631486], [4.093336, 4.358501, 14.251105], [1.844958, 1.185552, 13.575488], [3.963069, 6.863207, 13.391628], [1.900844, 3.795796, 12.917505], [3.986323, 2.308603, 12.583736], [1.861858, 6.315427, 11.959009], [3.99044, 4.813637, 11.687743], [1.835285, 1.76556, 11.0732], [3.97533, 0.213683, 10.8142], [1.850267, 4.273145, 10.224537], [3.979343, 2.746793, 9.914091], [1.840379, 6.82167, 9.332422], [3.998501, 5.300332, 9.068939], [1.83438, 2.204909, 8.487999], [3.933842, 0.717272, 8.122799], [1.860389, 4.829944, 7.672771], [4.001862, 3.254629, 7.284851], [1.836063, 0.090779, 6.695155], [4.012947, 5.780895, 6.462655], [1.54587, 2.797385, 5.5527], [4.069562, 1.011346, 5.397818], [7.091304, 2.492493, 15.365076], [9.108102, 0.828414, 15.72329], [7.118891, 4.845456, 16.421337], [9.225852, 3.362589, 16.590524], [7.037042, 0.31307, 17.096518], [9.215211, 5.982219, 17.420561], [7.072797, 2.842582, 18.030686], [9.204657, 1.351949, 18.301788], [7.100167, 5.455227, 18.919356], [9.220768, 3.902662, 19.164945], [7.087378, 0.83645, 19.784039], [7.521146, 6.471964, 0.107804], [5.396129, 3.388535, 0.700819], [7.516112, 1.850847, 0.987486], [5.404418, 5.961736, 1.598096], [7.512769, 4.453407, 1.807358], [5.41406, 1.303321, 2.460592], [7.561709, 6.972125, 2.79699], [5.395267, 3.94039, 3.285389], [7.492124, 2.42275, 3.545183], [5.496278, 6.488505, 4.244657], [7.476936, 4.770556, 4.494189], [6.073458, 6.023205, 14.631982], [8.349739, 4.358168, 14.253152], [6.104534, 1.186377, 13.577845], [8.224729, 6.863522, 13.394155], [6.161053, 3.792636, 12.908405], [8.248957, 2.307436, 12.588784], [6.123282, 6.310961, 11.960658], [8.252643, 4.812032, 11.691278], [6.093725, 1.756057, 11.080964], [8.233698, 0.212786, 10.817388], [6.107256, 4.275562, 10.224022], [8.220722, 2.739671, 9.927728], [6.09557, 6.841912, 9.324723], [8.223488, 5.295216, 9.071007], [6.077701, 2.184162, 8.435113], [8.229368, 0.705197, 8.147702], [6.087764, 4.761212, 7.584784], [8.106259, 3.253185, 7.339325], [6.07866, 0.13395, 6.76646], [8.265832, 5.749335, 6.499812], [6.064805, 2.824961, 5.745052], [7.994003, 0.891276, 5.41795]]}, "relaxed_by_dft_angstrom": {"symbols": ["Ru", "Ru", "Ru", "Ru", "Ru", "Ru", "Ru", "Ru", "Ru", "Ru", "Ru", "Ru", "Ru", "Ru", "Ru", "Ru", "Ru", "Ru", "Ru", "Ru", "Ru", "Ru", "Ru", "Ru", "Ru", "Ru", "Ru", "Ru", "Ru", "Ru", "Ru", "Ru", "Ru", "Ru", "Ru", "Ru", "Ru", "Ru", "Ru", "Ru", "Ru", "Ru", "Ba", "Ru", "Ru", "Ru", "Ru", "Ru", "Ru", "Ru", "Ru", "Ru", "Ru", "Ru", "Ru", "Ru", "Ru", "Ru", "Ru", "Ru", "Ru", "Ru", "Ru", "Ru", "Ru", "Ru", "Ru", "Ru", "Ru", "Ru", "Ru", "Ru", "Ru", "Ru", "Ru", "Ru", "Ru", "Ru", "Ru", "Ru", "Ru", "Ru", "Ru", "Ru", "Ru", "Ru", "Ru", "Ru"], "cell": [[8.5232, 0.0, 0.0], [0.0, 7.153318, 0.0], [1.70464, 0.0, 19.963102]], "positions": [[2.819135, 2.487192, 15.369584], [4.843227, 0.817185, 15.719382], [2.854486, 4.836192, 16.421796], [4.952791, 3.346697, 16.59666], [2.762814, 0.300703, 17.098392], [4.941324, 5.96561, 17.423996], [2.793969, 2.827581, 18.031836], [4.931703, 1.331717, 18.304321], [2.823872, 5.438796, 18.922574], [4.94832, 3.884005, 19.179276], [2.81019, 0.82314, 19.780131], [3.249376, 6.452434, 0.120899], [1.111531, 3.370659, 0.695898], [3.238433, 1.843297, 0.985568], [1.122909, 5.943626, 1.594446], [3.257178, 4.430622, 1.819372], [1.124439, 1.29535, 2.449051], [3.264264, 6.957865, 2.836241], [1.060852, 3.959864, 3.197481], [3.320433, 2.395417, 3.522938], [1.142326, 6.460105, 4.242258], [3.279565, 4.87723, 4.46132], [1.828783, 6.025153, 14.622594], [4.101603, 4.360524, 14.25557], [1.846029, 1.196778, 13.570065], [3.9792, 6.871492, 13.387319], [1.91535, 3.810338, 12.920785], [3.998428, 2.320454, 12.583531], [1.879046, 6.329557, 11.950597], [4.001414, 4.831127, 11.679558], [1.847403, 1.784038, 11.063838], [3.995862, 0.231963, 10.804088], [1.865681, 4.295022, 10.204358], [3.993272, 2.769348, 9.904224], [1.863216, 6.847158, 9.311231], [4.019744, 5.33074, 9.055173], [1.853648, 2.234056, 8.478702], [3.963211, 0.747092, 8.113732], [1.877654, 4.851339, 7.657142], [4.011195, 3.276273, 7.288959], [1.862247, 0.14324, 6.677391], [4.046047, 5.825689, 6.464915], [1.548533, 2.825989, 5.52827], [4.075829, 1.039655, 5.401205], [7.077611, 2.485445, 15.375547], [9.105145, 0.818867, 15.718216], [7.112084, 4.835841, 16.424236], [9.210584, 3.348861, 16.594331], [7.02634, 0.298586, 17.097636], [9.201778, 5.962746, 17.420256], [7.057073, 2.825796, 18.044009], [9.188668, 1.331378, 18.30419], [7.084202, 5.434912, 18.929386], [9.208251, 3.882255, 19.176], [7.069307, 0.816144, 19.7904], [7.507118, 6.449072, 0.115859], [5.380827, 3.365878, 0.714978], [7.495038, 1.830298, 0.991699], [5.382618, 5.931066, 1.610667], [7.49006, 4.430678, 1.82731], [5.390435, 1.273749, 2.466774], [7.536716, 6.948233, 2.812045], [5.377874, 3.902162, 3.297369], [7.480561, 2.386301, 3.537843], [5.453321, 6.451687, 4.254771], [7.459766, 4.741704, 4.524067], [6.093496, 6.026649, 14.621284], [8.35471, 4.35808, 14.255587], [6.110614, 1.19793, 13.573659], [8.239362, 6.869166, 13.38629], [6.174318, 3.808773, 12.904889], [8.261025, 2.32116, 12.579646], [6.139775, 6.325044, 11.947248], [8.266908, 4.830447, 11.682505], [6.107689, 1.773691, 11.073939], [8.256268, 0.232522, 10.80959], [6.125989, 4.295675, 10.210945], [8.238203, 2.763343, 9.915099], [6.120645, 6.867492, 9.313497], [8.240767, 5.319037, 9.052878], [6.094626, 2.21392, 8.425406], [8.255709, 0.736969, 8.136725], [6.108679, 4.77641, 7.577151], [8.137706, 3.269747, 7.31213], [6.101054, 0.185758, 6.740259], [8.289782, 5.796504, 6.499162], [6.062584, 2.848647, 5.749722], [8.047074, 0.942404, 5.443736]]}}, {"cell": "clean (11-22) twin boundary", "k_mesh": [5, 5, 2], "energy_eV": -471251.61963105586, "stress_GPa": [[1.8758, 0.0, -0.0], [0.0, 1.0378, 0.0626], [-0.0, 0.0626, -0.0302]], "total_site_moment_bohr_magnetons": 0.0, "start_made_by": "relaxation in the learned potential PET-OMat", "start_angstrom": {"symbols": ["Ru", "Ru", "Ru", "Ru", "Ru", "Ru", "Ru", "Ru", "Ru", "Ru", "Ru", "Ru", "Ru", "Ru", "Ru", "Ru", "Ru", "Ru", "Ru", "Ru", "Ru", "Ru", "Ru", "Ru", "Ru", "Ru", "Ru", "Ru", "Ru", "Ru", "Ru", "Ru", "Ru", "Ru", "Ru", "Ru", "Ru", "Ru", "Ru", "Ru", "Ru", "Ru", "Ru", "Ru", "Ru", "Ru", "Ru", "Ru", "Ru", "Ru", "Ru", "Ru", "Ru", "Ru", "Ru", "Ru", "Ru", "Ru", "Ru", "Ru", "Ru", "Ru", "Ru", "Ru", "Ru", "Ru", "Ru", "Ru", "Ru", "Ru", "Ru", "Ru", "Ru", "Ru", "Ru", "Ru", "Ru", "Ru", "Ru", "Ru"], "cell": [[4.682946, 5.046903, -0.0], [-4.682946, 5.046903, -0.0], [0.0, -1.429956, 23.09771]], "positions": [[1.936356, 5.600171, 18.012226], [-1.932537, 3.076719, 18.012226], [-0.398132, -0.16113, 19.093845], [0.40195, 2.362321, 19.093845], [1.94678, 4.169196, 20.263036], [-1.942961, 1.645745, 20.263036], [-0.384989, 3.447389, 21.38852], [0.388808, 0.923937, 21.38852], [-2.73082, 2.715819, 22.542495], [2.734638, 5.239271, 22.542495], [-0.389347, 8.474634, 0.574299], [0.393165, 5.951182, 0.574299], [1.956483, 2.696162, 1.728274], [-1.952665, 5.219613, 1.728274], [-0.394693, 7.021257, 2.853759], [-4.284434, 4.497806, 2.853759], [-2.739604, 6.30468, 4.02295], [2.743423, 3.781229, 4.02295], [-0.405117, 5.590282, 5.104569], [0.408935, 8.113734, 5.104569], [-0.401537, 6.307587, 16.762403], [0.405355, 3.784136, 16.762403], [1.936608, 5.595296, 15.511534], [2.750156, 3.071845, 15.511534], [-0.398147, 4.881123, 14.43096], [0.401965, 2.357672, 14.43096], [1.9464, 4.161735, 13.259635], [-1.942581, 1.638284, 13.259635], [-0.386938, 3.440941, 12.138965], [0.390757, 5.964393, 12.138965], [1.954535, 2.702609, 10.977829], [2.73223, 5.22606, 10.977829], [-0.395073, 1.981815, 9.85716], [0.398891, 4.505266, 9.85716], [1.943326, 6.30933, 8.685835], [2.743438, 3.785878, 8.685835], [-0.404865, 5.595157, 7.605261], [0.408683, 3.071705, 7.605261], [1.939936, 4.882866, 6.354392], [-1.936118, 7.406317, 6.354392], [-2.74659, 5.600171, 18.012226], [2.750408, 3.076719, 18.012226], [-0.398132, 4.885773, 19.093845], [0.40195, 7.409224, 19.093845], [-2.736166, 4.169196, 20.263036], [-1.942961, 6.692647, 20.263036], [4.297956, 3.447389, 21.38852], [0.388808, 5.97084, 21.38852], [1.952126, 2.715819, 22.542495], [-1.948308, 5.239271, 22.542495], [-0.389347, 3.427731, 0.574299], [0.393165, 0.904279, 0.574299], [1.956483, 7.743064, 1.728274], [2.730281, 5.219613, 1.728274], [-0.394693, 1.974354, 2.853759], [0.398511, 4.497806, 2.853759], [1.943341, 6.30468, 4.02295], [-1.939523, 3.781229, 4.02295], [-0.405117, 0.54338, 5.104569], [0.408935, 3.066831, 5.104569], [-0.401537, 1.260684, 16.762403], [-4.277591, 3.784136, 16.762403], [-2.746338, 5.595296, 15.511534], [-1.93279, 3.071845, 15.511534], [-0.398147, -0.16578, 14.43096], [0.401965, 7.404574, 14.43096], [-2.736546, 4.161735, 13.259635], [-1.942581, 6.685187, 13.259635], [-0.386938, 8.487844, 12.138965], [0.390757, 0.91749, 12.138965], [-2.728411, 2.702609, 10.977829], [-1.950716, 5.22606, 10.977829], [-0.395073, 7.028718, 9.85716], [-4.284054, 4.505266, 9.85716], [-2.73962, 6.30933, 8.685835], [-1.939508, 3.785878, 8.685835], [-0.404865, 0.548254, 7.605261], [0.408683, 8.118608, 7.605261], [-2.743009, 4.882866, 6.354392], [-1.936118, 2.359414, 6.354392]]}, "relaxed_by_dft_angstrom": {"symbols": ["Ru", "Ru", "Ru", "Ru", "Ru", "Ru", "Ru", "Ru", "Ru", "Ru", "Ru", "Ru", "Ru", "Ru", "Ru", "Ru", "Ru", "Ru", "Ru", "Ru", "Ru", "Ru", "Ru", "Ru", "Ru", "Ru", "Ru", "Ru", "Ru", "Ru", "Ru", "Ru", "Ru", "Ru", "Ru", "Ru", "Ru", "Ru", "Ru", "Ru", "Ru", "Ru", "Ru", "Ru", "Ru", "Ru", "Ru", "Ru", "Ru", "Ru", "Ru", "Ru", "Ru", "Ru", "Ru", "Ru", "Ru", "Ru", "Ru", "Ru", "Ru", "Ru", "Ru", "Ru", "Ru", "Ru", "Ru", "Ru", "Ru", "Ru", "Ru", "Ru", "Ru", "Ru", "Ru", "Ru", "Ru", "Ru", "Ru", "Ru"], "cell": [[4.682946, 5.046903, 0.0], [-4.682946, 5.046903, 0.0], [0.0, -1.429956, 23.09771]], "positions": [[1.939258, 5.599033, 18.01309], [-1.93544, 3.075581, 18.01309], [-0.406529, -0.155664, 19.085657], [0.410347, 2.367787, 19.085657], [1.948109, 4.169616, 20.267463], [-1.94429, 1.646165, 20.267463], [-0.388038, 3.449269, 21.385978], [0.391856, 0.925818, 21.385978], [-2.73107, 2.711311, 22.546359], [2.734889, 5.234763, 22.546359], [-0.389597, 8.479142, 0.570435], [0.393416, 5.95569, 0.570435], [1.953435, 2.694281, 1.730817], [-1.949617, 5.217732, 1.730817], [-0.393364, 7.020837, 2.849332], [-4.285763, 4.497385, 2.849332], [-2.748002, 6.299214, 4.031138], [2.75182, 3.775763, 4.031138], [-0.402215, 5.59142, 5.103704], [0.406033, 8.114872, 5.103704], [-0.407131, 6.328487, 16.761617], [0.41095, 3.805036, 16.761617], [1.941139, 5.592477, 15.512982], [2.745625, 3.069026, 15.512982], [-0.407214, 4.881771, 14.439165], [0.411032, 2.35832, 14.439165], [1.949992, 4.158378, 13.253565], [-1.946174, 1.634926, 13.253565], [-0.389799, 3.446224, 12.144681], [0.393618, 5.969675, 12.144681], [1.951674, 2.697327, 10.972114], [2.735091, 5.220778, 10.972114], [-0.391481, 1.985172, 9.86323], [0.395299, 4.508624, 9.86323], [1.934259, 6.308682, 8.67763], [2.752505, 3.78523, 8.67763], [-0.400334, 5.597976, 7.603812], [0.404152, 3.074524, 7.603812], [1.934342, 4.861966, 6.355178], [-1.930523, 7.385417, 6.355178], [-2.743688, 5.599033, 18.01309], [2.747506, 3.075581, 18.01309], [-0.406529, 4.891239, 19.085657], [0.410347, 7.41469, 19.085657], [-2.734837, 4.169616, 20.267463], [-1.94429, 6.693068, 20.267463], [4.294908, 3.449269, 21.385978], [0.391856, 5.972721, 21.385978], [1.951876, 2.711311, 22.546359], [-1.948057, 5.234763, 22.546359], [-0.389597, 3.432239, 0.570435], [0.393416, 0.908787, 0.570435], [1.953435, 7.741184, 1.730817], [2.733329, 5.217732, 1.730817], [-0.393364, 1.973934, 2.849332], [0.397183, 4.497385, 2.849332], [1.934944, 6.299214, 4.031138], [-1.931126, 3.775763, 4.031138], [-0.402215, 0.544517, 5.103704], [0.406033, 3.067969, 5.103704], [-0.407131, 1.281584, 16.761617], [-4.271996, 3.805036, 16.761617], [-2.741807, 5.592477, 15.512982], [-1.937321, 3.069026, 15.512982], [-0.407214, -0.165132, 14.439165], [0.411032, 7.405223, 14.439165], [-2.732954, 4.158378, 13.253565], [-1.946174, 6.681829, 13.253565], [-0.389799, 8.493127, 12.144681], [0.393618, 0.922772, 12.144681], [-2.731272, 2.697327, 10.972114], [-1.947855, 5.220778, 10.972114], [-0.391481, 7.032075, 9.86323], [-4.287647, 4.508624, 9.86323], [-2.748687, 6.308682, 8.67763], [-1.930441, 3.78523, 8.67763], [-0.400334, 0.551073, 7.603812], [0.404152, 8.121427, 7.603812], [-2.748604, 4.861966, 6.355178], [-1.930523, 2.338514, 6.355178]]}}, {"cell": "(11-22) twin boundary with one Ba", "site": "in place of one Ru, 0.2 Å from site 1, with like sites only 2.50 Å apart, 11 neighbours at 2.54–2.93 Å and the next at 3.50", "energy_from_the_grain_eV": -0.884, "k_mesh": [5, 5, 2], "energy_eV": -471320.32366900396, "stress_GPa": [[-1.7044, -0.106, 0.4972], [-0.106, -2.5839, -0.1139], [0.4972, -0.1139, -4.1921]], "total_site_moment_bohr_magnetons": 0.0, "start_made_by": "relaxation in the learned potential PET-OMat", "start_angstrom": {"symbols": ["Ru", "Ba", "Ru", "Ru", "Ru", "Ru", "Ru", "Ru", "Ru", "Ru", "Ru", "Ru", "Ru", "Ru", "Ru", "Ru", "Ru", "Ru", "Ru", "Ru", "Ru", "Ru", "Ru", "Ru", "Ru", "Ru", "Ru", "Ru", "Ru", "Ru", "Ru", "Ru", "Ru", "Ru", "Ru", "Ru", "Ru", "Ru", "Ru", "Ru", "Ru", "Ru", "Ru", "Ru", "Ru", "Ru", "Ru", "Ru", "Ru", "Ru", "Ru", "Ru", "Ru", "Ru", "Ru", "Ru", "Ru", "Ru", "Ru", "Ru", "Ru", "Ru", "Ru", "Ru", "Ru", "Ru", "Ru", "Ru", "Ru", "Ru", "Ru", "Ru", "Ru", "Ru", "Ru", "Ru", "Ru", "Ru", "Ru", "Ru"], "cell": [[4.682946, 5.046903, 0.0], [-4.682946, 5.046903, 0.0], [0.0, -1.429956, 23.09771]], "positions": [[1.918792, 5.460414, 18.023172], [-2.034638, 3.067825, 17.896555], [-0.414163, -0.130788, 19.115001], [0.460217, 2.377514, 19.17666], [1.941688, 4.1672, 20.346722], [-1.947953, 1.597516, 20.401296], [-0.410074, 3.465852, 21.418284], [0.370526, 0.954905, 21.445053], [-2.738173, 2.737253, 22.614224], [2.713999, 5.250697, 22.604763], [-0.399676, 8.49371, 0.61183], [0.38191, 5.969067, 0.618079], [1.945965, 2.70863, 1.775067], [-1.956033, 5.230385, 1.773958], [-0.398801, 7.03245, 2.882094], [-4.291881, 4.508728, 2.878434], [-2.750514, 6.307267, 4.056479], [2.750772, 3.783186, 4.056556], [-0.400279, 5.599541, 5.116786], [0.405067, 8.123563, 5.117896], [-0.395963, 6.296616, 16.78774], [0.510776, 3.79011, 16.644143], [1.994995, 5.587119, 15.49028], [2.770373, 3.040699, 15.476619], [-0.353218, 4.895431, 14.391954], [0.440978, 2.351937, 14.391302], [1.976603, 4.146799, 13.215284], [-1.935706, 1.618527, 13.187791], [-0.368052, 3.441384, 12.105437], [0.417928, 5.955793, 12.108652], [1.969206, 2.688829, 10.949053], [2.75341, 5.207718, 10.939543], [-0.377811, 1.978958, 9.841523], [0.412467, 4.501186, 9.842528], [1.946239, 6.30286, 8.663267], [2.764504, 3.777551, 8.663499], [-0.389771, 5.594172, 7.600597], [0.414392, 3.069738, 7.600629], [1.939644, 4.861938, 6.360634], [-1.925531, 7.385421, 6.361422], [-2.793419, 5.7142, 18.048496], [2.757682, 3.073715, 18.039898], [-0.354114, 4.967757, 19.188277], [0.296832, 7.420043, 19.200453], [-2.767735, 4.226611, 20.393445], [-1.946528, 6.698633, 20.314274], [4.2752, 3.481257, 21.456334], [0.387092, 6.002222, 21.448145], [1.939478, 2.72598, 22.603735], [-1.955487, 5.256146, 22.617276], [-0.400852, 3.448766, 0.621615], [0.385542, 0.924777, 0.622366], [1.94478, 7.75183, 1.777478], [2.727336, 5.230233, 1.77208], [-0.399567, 1.986926, 2.879759], [0.392849, 4.510006, 2.880185], [1.933145, 6.307226, 4.055062], [-1.93264, 3.784719, 4.057184], [-0.40037, 0.5521, 5.116745], [0.403963, 3.076335, 5.117633], [-0.3016, 1.240847, 16.652753], [-4.40516, 3.80406, 16.657478], [-2.727066, 5.561434, 15.48797], [-1.899082, 3.063851, 15.307218], [-0.389674, -0.173672, 14.376744], [0.432055, 7.394095, 14.406944], [-2.720756, 4.159579, 13.178245], [-1.924262, 6.666798, 13.222564], [-0.371214, 8.480773, 12.107581], [0.413126, 0.910782, 12.102868], [-2.714766, 2.68941, 10.934031], [-1.929244, 5.214444, 10.937464], [-0.376532, 7.025728, 9.842009], [-4.27356, 4.501588, 9.840365], [-2.738069, 6.303512, 8.664191], [-1.918042, 3.780288, 8.661719], [-0.390794, 0.546559, 7.599954], [0.414908, 8.116627, 7.600672], [-2.743159, 4.862664, 6.360885], [-1.925619, 2.337596, 6.360645]]}, "relaxed_by_dft_angstrom": {"symbols": ["Ru", "Ba", "Ru", "Ru", "Ru", "Ru", "Ru", "Ru", "Ru", "Ru", "Ru", "Ru", "Ru", "Ru", "Ru", "Ru", "Ru", "Ru", "Ru", "Ru", "Ru", "Ru", "Ru", "Ru", "Ru", "Ru", "Ru", "Ru", "Ru", "Ru", "Ru", "Ru", "Ru", "Ru", "Ru", "Ru", "Ru", "Ru", "Ru", "Ru", "Ru", "Ru", "Ru", "Ru", "Ru", "Ru", "Ru", "Ru", "Ru", "Ru", "Ru", "Ru", "Ru", "Ru", "Ru", "Ru", "Ru", "Ru", "Ru", "Ru", "Ru", "Ru", "Ru", "Ru", "Ru", "Ru", "Ru", "Ru", "Ru", "Ru", "Ru", "Ru", "Ru", "Ru", "Ru", "Ru", "Ru", "Ru", "Ru", "Ru"], "cell": [[4.682946, 5.046903, 0.0], [-4.682946, 5.046903, 0.0], [0.0, -1.429956, 23.09771]], "positions": [[1.917045, 5.47354, 18.03036], [-2.050186, 3.041603, 17.872653], [-0.409768, -0.143861, 19.096617], [0.450959, 2.37623, 19.17442], [1.939261, 4.16566, 20.3323], [-1.948664, 1.603585, 20.393983], [-0.410495, 3.452645, 21.412735], [0.36924, 0.949227, 21.434115], [-2.738726, 2.737626, 22.60967], [2.710285, 5.239833, 22.590021], [-0.404046, 8.486828, 0.605755], [0.382805, 5.967806, 0.617673], [1.946973, 2.707424, 1.772433], [-1.957222, 5.222846, 1.769313], [-0.40039, 7.033334, 2.879013], [-4.292886, 4.511472, 2.876191], [-2.75154, 6.308543, 4.054008], [2.750431, 3.780671, 4.056033], [-0.400502, 5.598039, 5.117938], [0.405542, 8.122898, 5.117403], [-0.396238, 6.301326, 16.788017], [0.502627, 3.787249, 16.654881], [1.997805, 5.594594, 15.501179], [2.77477, 3.051646, 15.47483], [-0.345135, 4.903959, 14.394457], [0.444558, 2.353354, 14.394701], [1.975538, 4.153645, 13.222012], [-1.928954, 1.629345, 13.197397], [-0.365345, 3.447956, 12.113318], [0.418214, 5.960979, 12.113271], [1.970236, 2.692427, 10.954156], [2.753108, 5.218383, 10.944261], [-0.375563, 1.984181, 9.844979], [0.415563, 4.506058, 9.845546], [1.94691, 6.30366, 8.668451], [2.765033, 3.781319, 8.664166], [-0.388786, 5.597317, 7.600594], [0.414397, 3.071853, 7.603196], [1.940559, 4.862822, 6.363058], [-1.925184, 7.38869, 6.360686], [-2.791918, 5.696274, 18.05402], [2.750814, 3.070628, 18.021061], [-0.359957, 4.951832, 19.173706], [0.28915, 7.406181, 19.20528], [-2.762762, 4.209678, 20.364747], [-1.945171, 6.684727, 20.305906], [4.278184, 3.475746, 21.454116], [0.380417, 5.995931, 21.445179], [1.93465, 2.718923, 22.599798], [-1.955461, 5.252348, 22.606427], [-0.403631, 3.448459, 0.61796], [0.3857, 0.91975, 0.616722], [1.945707, 7.749289, 1.773], [2.728026, 5.232388, 1.770512], [-0.398938, 1.983898, 2.875256], [0.391463, 4.511035, 2.87829], [1.933971, 6.308448, 4.053198], [-1.932241, 3.787153, 4.053648], [-0.401137, 0.552592, 5.117412], [0.403661, 3.076742, 5.119671], [-0.316397, 1.233518, 16.675503], [-4.390843, 3.80342, 16.663788], [-2.723176, 5.576315, 15.501923], [-1.884326, 3.082745, 15.343197], [-0.381605, -0.165022, 14.375647], [0.418334, 7.393949, 14.408879], [-2.719379, 4.157458, 13.194039], [-1.917227, 6.667677, 13.227439], [-0.367531, 8.486826, 12.109034], [0.416161, 0.916011, 12.107106], [-2.715041, 2.6947, 10.944105], [-1.930343, 5.21992, 10.943058], [-0.375961, 7.029657, 9.845834], [-4.271684, 4.505168, 9.843175], [-2.737162, 6.305302, 8.669108], [-1.917587, 3.782959, 8.665409], [-0.389824, 0.549639, 7.599956], [0.417161, 8.118403, 7.602519], [-2.742202, 4.865633, 6.361205], [-1.927233, 2.341137, 6.360923]]}}, {"cell": "(11-22) twin boundary with one Ba", "site": "in place of one Ru, 0.2 Å from site 3, with like sites only 2.65 Å apart, 12 neighbours at 2.67–2.91 Å and the next at 3.64", "energy_from_the_grain_eV": -0.857, "k_mesh": [5, 5, 2], "energy_eV": -471320.3007798865, "stress_GPa": [[-1.6696, -0.4481, 0.0135], [-0.4481, -3.0141, 0.0738], [0.0135, 0.0738, -4.1198]], "total_site_moment_bohr_magnetons": 0.0, "start_made_by": "relaxation in the learned potential PET-OMat", "start_angstrom": {"symbols": ["Ru", "Ru", "Ru", "Ru", "Ru", "Ru", "Ru", "Ru", "Ru", "Ru", "Ru", "Ru", "Ru", "Ru", "Ru", "Ru", "Ru", "Ru", "Ru", "Ru", "Ru", "Ru", "Ru", "Ru", "Ru", "Ru", "Ru", "Ru", "Ru", "Ru", "Ru", "Ru", "Ru", "Ru", "Ru", "Ru", "Ru", "Ru", "Ru", "Ru", "Ru", "Ru", "Ru", "Ru", "Ru", "Ru", "Ru", "Ru", "Ru", "Ru", "Ru", "Ru", "Ru", "Ru", "Ru", "Ru", "Ru", "Ru", "Ru", "Ru", "Ru", "Ba", "Ru", "Ru", "Ru", "Ru", "Ru", "Ru", "Ru", "Ru", "Ru", "Ru", "Ru", "Ru", "Ru", "Ru", "Ru", "Ru", "Ru", "Ru"], "cell": [[4.682946, 5.046903, 0.0], [-4.682946, 5.046903, 0.0], [0.0, -1.429956, 23.09771]], "positions": [[1.970759, 5.602224, 18.03685], [-1.806968, 3.068212, 18.102848], [-0.442245, -0.112705, 19.224454], [0.420103, 2.353519, 19.140525], [1.944587, 4.182379, 20.327866], [-1.951269, 1.663061, 20.33228], [-0.388934, 3.45439, 21.448548], [0.400211, 0.938955, 21.457271], [-2.730507, 2.721395, 22.59804], [2.736945, 5.24418, 22.597278], [-0.389596, 8.484215, 0.616353], [0.397535, 5.961782, 0.612152], [1.95454, 2.701481, 1.762933], [-1.947462, 5.226256, 1.762894], [-0.392454, 7.026661, 2.872329], [-4.283647, 4.503607, 2.873968], [-2.747017, 6.305599, 4.045592], [2.753576, 3.782097, 4.045953], [-0.399727, 5.596958, 5.108609], [0.406389, 8.120075, 5.108211], [-0.519196, 6.131821, 16.764462], [0.432021, 3.786173, 16.765008], [1.973112, 5.593865, 15.499461], [2.638685, 3.057957, 15.456702], [-0.376215, 4.887864, 14.385163], [0.417913, 2.341251, 14.394118], [1.945953, 4.168565, 13.203353], [-1.95512, 1.649246, 13.198568], [-0.391654, 3.448902, 12.091586], [0.388514, 5.970928, 12.096141], [1.953451, 2.704191, 10.940997], [2.736276, 5.22829, 10.931424], [-0.390492, 1.991299, 9.829482], [0.398912, 4.511701, 9.831477], [1.934457, 6.314527, 8.656665], [2.752616, 3.789889, 8.655941], [-0.398222, 5.601473, 7.591551], [0.405479, 3.077968, 7.589252], [1.936019, 4.866313, 6.350498], [-1.929262, 7.388775, 6.35151], [-2.700343, 5.652235, 18.101986], [2.643783, 3.066513, 18.077962], [-0.374874, 4.900391, 19.150053], [0.415366, 7.358512, 19.246448], [-2.727436, 4.178982, 20.293295], [-1.928433, 6.709699, 20.329961], [4.299762, 3.467232, 21.458084], [0.387124, 5.976817, 21.444784], [1.954112, 2.719641, 22.587133], [-1.949711, 5.239641, 22.590045], [-0.388017, 3.440512, 0.613415], [0.396182, 0.915396, 0.614336], [1.953845, 7.749108, 1.761759], [2.733783, 5.224127, 1.761707], [-0.393599, 1.979978, 2.873534], [0.399561, 4.501956, 2.873584], [1.93577, 6.305244, 4.046064], [-1.929998, 3.782394, 4.046187], [-0.400101, 0.550099, 5.10822], [0.406245, 3.073122, 5.108372], [-0.386333, 1.35316, 16.76814], [-4.199208, 3.644452, 16.766248], [-2.699368, 5.645192, 15.43239], [-1.811958, 3.059592, 15.43426], [-0.443487, -0.125332, 14.309674], [0.414735, 7.345037, 14.287382], [-2.726121, 4.165791, 13.237118], [-1.931336, 6.695271, 13.19989], [-0.385652, 8.509221, 12.082298], [0.401403, 0.933618, 12.083114], [-2.731287, 2.705728, 10.93015], [-1.950219, 5.22321, 10.93862], [-0.392352, 7.034871, 9.826797], [-4.285625, 4.512134, 9.829211], [-2.747575, 6.314166, 8.655206], [-1.928616, 3.791613, 8.655254], [-0.399041, 0.555259, 7.590614], [0.404909, 8.125662, 7.588966], [-2.747268, 4.866509, 6.351591], [-1.929791, 2.342042, 6.351404]]}, "relaxed_by_dft_angstrom": {"symbols": ["Ru", "Ru", "Ru", "Ru", "Ru", "Ru", "Ru", "Ru", "Ru", "Ru", "Ru", "Ru", "Ru", "Ru", "Ru", "Ru", "Ru", "Ru", "Ru", "Ru", "Ru", "Ru", "Ru", "Ru", "Ru", "Ru", "Ru", "Ru", "Ru", "Ru", "Ru", "Ru", "Ru", "Ru", "Ru", "Ru", "Ru", "Ru", "Ru", "Ru", "Ru", "Ru", "Ru", "Ru", "Ru", "Ru", "Ru", "Ru", "Ru", "Ru", "Ru", "Ru", "Ru", "Ru", "Ru", "Ru", "Ru", "Ru", "Ru", "Ru", "Ru", "Ba", "Ru", "Ru", "Ru", "Ru", "Ru", "Ru", "Ru", "Ru", "Ru", "Ru", "Ru", "Ru", "Ru", "Ru", "Ru", "Ru", "Ru", "Ru"], "cell": [[4.682946, 5.046903, 0.0], [-4.682946, 5.046903, 0.0], [0.0, -1.429956, 23.09771]], "positions": [[1.970016, 5.609327, 18.01885], [-1.8091, 3.069501, 18.097787], [-0.434953, -0.121396, 19.206887], [0.421857, 2.347347, 19.129147], [1.946654, 4.18042, 20.310252], [-1.954651, 1.658306, 20.323668], [-0.391527, 3.450131, 21.442469], [0.399493, 0.934997, 21.448348], [-2.731436, 2.727668, 22.590542], [2.736018, 5.244723, 22.586027], [-0.389374, 8.483987, 0.613102], [0.398582, 5.962222, 0.608625], [1.953008, 2.701698, 1.757286], [-1.947899, 5.228361, 1.757801], [-0.390912, 7.029027, 2.870942], [-4.283883, 4.504803, 2.871153], [-2.74704, 6.302552, 4.042568], [2.751961, 3.781844, 4.044172], [-0.399706, 5.597079, 5.112773], [0.406362, 8.12017, 5.10876], [-0.471971, 6.189403, 16.767332], [0.417335, 3.80537, 16.765987], [1.973291, 5.601045, 15.515419], [2.641265, 3.063464, 15.465262], [-0.373951, 4.887747, 14.3848], [0.422313, 2.338222, 14.405591], [1.949024, 4.166022, 13.218459], [-1.955532, 1.644633, 13.205058], [-0.39451, 3.445273, 12.097552], [0.391214, 5.96257, 12.10931], [1.952928, 2.698186, 10.950374], [2.735145, 5.230707, 10.941284], [-0.392481, 1.992757, 9.831925], [0.401129, 4.513506, 9.837159], [1.935093, 6.309231, 8.662122], [2.753447, 3.791147, 8.659702], [-0.398834, 5.601491, 7.59419], [0.405034, 3.077159, 7.592048], [1.936773, 4.86705, 6.353327], [-1.930773, 7.391732, 6.354024], [-2.70314, 5.635955, 18.075915], [2.641736, 3.07203, 18.068433], [-0.373999, 4.898723, 19.150864], [0.401845, 7.356893, 19.237092], [-2.731802, 4.173573, 20.282537], [-1.933601, 6.705816, 20.315509], [4.301958, 3.470137, 21.450788], [0.388325, 5.967884, 21.430654], [1.952283, 2.713702, 22.577898], [-1.948831, 5.244504, 22.587478], [-0.389742, 3.440969, 0.611947], [0.396601, 0.909542, 0.608353], [1.95433, 7.745299, 1.75483], [2.734402, 5.225884, 1.759673], [-0.391756, 1.980147, 2.869809], [0.398357, 4.500931, 2.872077], [1.934965, 6.307359, 4.04472], [-1.928683, 3.784403, 4.046917], [-0.400155, 0.551849, 5.109242], [0.407494, 3.073198, 5.108263], [-0.383585, 1.350237, 16.768028], [-4.205254, 3.639835, 16.766698], [-2.702861, 5.628423, 15.457186], [-1.810806, 3.061208, 15.435894], [-0.43629, -0.131426, 14.3288], [0.403189, 7.346354, 14.300138], [-2.729989, 4.159959, 13.247247], [-1.934192, 6.692247, 13.213569], [-0.383722, 8.512139, 12.088794], [0.4008, 0.930484, 12.091697], [-2.732181, 2.713725, 10.937069], [-1.948612, 5.230353, 10.940989], [-0.391805, 7.035668, 9.831312], [-4.28468, 4.50844, 9.834792], [-2.748872, 6.313749, 8.660581], [-1.931075, 3.792357, 8.65989], [-0.399964, 0.554618, 7.591014], [0.405764, 8.125623, 7.594347], [-2.747248, 4.866985, 6.352726], [-1.931714, 2.344875, 6.347708]]}}, {"cell": "clean Σ7(0001) twist boundary", "k_mesh": [5, 5, 1], "energy_eV": -494812.4085025816, "stress_GPa": [[0.6578, 0.0154, 0.0758], [0.0154, 0.58, 0.4806], [0.0758, 0.4806, -0.583]], "total_site_moment_bohr_magnetons": 0.0, "start_made_by": "relaxation in the learned potential PET-OMat", "start_angstrom": {"symbols": ["Ru", "Ru", "Ru", "Ru", "Ru", "Ru", "Ru", "Ru", "Ru", "Ru", "Ru", "Ru", "Ru", "Ru", "Ru", "Ru", "Ru", "Ru", "Ru", "Ru", "Ru", "Ru", "Ru", "Ru", "Ru", "Ru", "Ru", "Ru", "Ru", "Ru", "Ru", "Ru", "Ru", "Ru", "Ru", "Ru", "Ru", "Ru", "Ru", "Ru", "Ru", "Ru", "Ru", "Ru", "Ru", "Ru", "Ru", "Ru", "Ru", "Ru", "Ru", "Ru", "Ru", "Ru", "Ru", "Ru", "Ru", "Ru", "Ru", "Ru", "Ru", "Ru", "Ru", "Ru", "Ru", "Ru", "Ru", "Ru", "Ru", "Ru", "Ru", "Ru", "Ru", "Ru", "Ru", "Ru", "Ru", "Ru", "Ru", "Ru", "Ru", "Ru", "Ru", "Ru"], "cell": [[6.75925, 2.341473, 0.0], [1.35185, 7.024419, 0.0], [0.225308, 2.809767, 25.827049]], "positions": [[0.902868, 3.211576, 22.634739], [6.273424, 4.771866, 20.570507], [2.272997, 5.568204, 22.641307], [0.995891, 4.755861, 20.528429], [3.634771, 7.895809, 22.659712], [2.262351, 7.191777, 20.583], [4.953037, 10.230827, 22.644286], [3.587868, 9.466134, 20.482817], [4.951775, 5.563034, 22.679891], [3.578474, 4.743721, 20.551294], [6.321469, 7.865378, 22.657082], [4.992962, 7.099325, 20.512741], [7.659033, 10.244788, 22.645814], [6.302421, 9.418321, 20.603267], [0.686711, 0.401295, 1.081702], [7.665914, 11.79725, 24.779835], [2.037118, 2.747386, 1.080806], [0.915997, 4.772589, 24.774962], [3.38613, 5.085299, 1.077103], [2.259016, 7.119687, 24.779676], [4.741876, 7.427949, 1.081066], [3.609691, 9.457248, 24.762253], [4.742724, 2.742212, 1.099537], [3.611227, 4.769961, 24.778631], [6.094287, 5.078427, 1.082655], [4.96678, 7.113478, 24.78574], [7.437415, 7.425723, 1.085965], [6.316775, 9.451075, 24.780367], [2.073836, 7.429092, 5.292091], [7.447708, 8.988986, 3.225661], [2.058842, 2.777042, 5.256673], [0.695641, 1.953935, 3.215358], [3.355308, 5.101786, 5.345286], [2.030174, 4.332796, 3.208727], [4.771797, 7.448068, 5.310386], [3.399852, 6.637977, 3.18046], [4.764372, 2.740607, 5.386003], [3.401707, 1.964692, 3.215275], [6.095573, 5.000514, 5.281654], [4.718445, 4.304192, 3.206577], [7.356886, 7.44464, 5.325313], [6.078654, 6.628881, 3.219114], [1.527866, 5.028132, 16.110754], [6.664718, 7.181141, 18.223745], [4.035603, 4.066397, 16.116173], [2.498455, 3.848061, 18.25843], [7.931295, 10.066205, 16.132493], [6.378504, 9.893301, 18.171444], [3.668701, 6.715937, 16.137154], [2.118374, 6.446765, 18.192878], [6.184978, 5.710265, 16.138042], [4.672639, 5.524188, 18.300774], [3.288831, 9.412189, 16.096887], [0.430285, 2.116533, 18.216664], [5.777623, 8.407314, 16.131516], [4.251338, 8.155354, 18.227038], [1.547048, 5.052375, 11.862162], [6.749485, 7.171768, 13.999498], [4.0543, 4.053639, 11.860983], [2.508498, 3.827598, 13.985798], [7.913766, 10.072383, 11.869683], [6.371462, 9.851587, 13.999765], [3.662779, 6.722991, 11.852136], [2.12053, 6.497933, 13.99763], [6.176185, 5.726581, 11.863688], [4.634583, 5.501326, 14.008517], [1.924368, 2.37216, 11.861516], [0.383234, 2.151433, 13.992624], [5.788143, 8.395804, 11.874574], [4.242523, 8.169536, 14.001038], [1.635983, 5.043784, 7.643166], [6.769664, 7.19568, 9.746989], [4.04586, 4.058929, 7.639888], [2.518893, 3.815795, 9.731402], [7.87046, 10.105978, 7.635613], [5.010824, 2.811502, 9.765272], [3.630803, 6.701983, 7.554616], [2.112703, 6.516207, 9.725546], [6.170389, 5.782035, 7.66414], [4.627182, 5.50647, 9.725727], [1.912656, 2.330351, 7.690208], [0.361871, 2.15711, 9.729363], [5.796156, 8.373907, 7.608014], [4.259148, 8.157594, 9.742872]]}, "relaxed_by_dft_angstrom": {"symbols": ["Ru", "Ru", "Ru", "Ru", "Ru", "Ru", "Ru", "Ru", "Ru", "Ru", "Ru", "Ru", "Ru", "Ru", "Ru", "Ru", "Ru", "Ru", "Ru", "Ru", "Ru", "Ru", "Ru", "Ru", "Ru", "Ru", "Ru", "Ru", "Ru", "Ru", "Ru", "Ru", "Ru", "Ru", "Ru", "Ru", "Ru", "Ru", "Ru", "Ru", "Ru", "Ru", "Ru", "Ru", "Ru", "Ru", "Ru", "Ru", "Ru", "Ru", "Ru", "Ru", "Ru", "Ru", "Ru", "Ru", "Ru", "Ru", "Ru", "Ru", "Ru", "Ru", "Ru", "Ru", "Ru", "Ru", "Ru", "Ru", "Ru", "Ru", "Ru", "Ru", "Ru", "Ru", "Ru", "Ru", "Ru", "Ru", "Ru", "Ru", "Ru", "Ru", "Ru", "Ru"], "cell": [[6.75925, 2.341473, 0.0], [1.35185, 7.024419, 0.0], [0.225308, 2.809767, 25.827049]], "positions": [[0.908792, 3.205476, 22.630252], [6.289533, 4.764894, 20.567296], [2.272858, 5.557547, 22.635755], [0.986373, 4.737231, 20.539075], [3.629604, 7.889319, 22.662644], [2.272736, 7.161603, 20.574546], [4.957556, 10.221301, 22.638516], [3.597254, 9.46409, 20.501941], [4.958827, 5.553173, 22.67764], [3.583399, 4.739599, 20.54551], [6.322589, 7.866634, 22.65319], [4.987436, 7.086538, 20.51908], [7.662405, 10.235023, 22.640287], [6.300674, 9.409823, 20.586335], [0.688528, 0.401273, 1.095444], [7.66629, 11.79822, 24.766783], [2.039298, 2.750667, 1.087625], [0.918363, 4.769259, 24.771678], [3.388663, 5.08893, 1.098839], [2.262864, 7.117142, 24.771539], [4.740085, 7.43395, 1.097937], [3.609862, 9.453592, 24.751876], [4.745325, 2.746498, 1.110454], [3.615456, 4.765013, 24.762643], [6.093595, 5.081548, 1.091955], [4.967098, 7.110065, 24.763826], [7.437149, 7.429977, 1.088748], [6.317033, 9.448626, 24.774463], [2.062757, 7.436791, 5.297872], [7.445714, 8.995305, 3.231039], [2.064392, 2.788939, 5.275507], [0.695929, 1.963811, 3.220875], [3.366294, 5.114991, 5.339251], [2.032436, 4.332841, 3.21257], [4.76922, 7.453279, 5.315918], [3.395908, 6.647746, 3.182224], [4.759841, 2.743291, 5.36512], [3.399234, 1.97564, 3.221279], [6.088373, 5.031912, 5.288662], [4.727035, 4.310366, 3.203161], [7.369325, 7.462649, 5.316503], [6.082201, 6.64078, 3.224191], [1.530126, 5.043136, 16.115482], [6.673588, 7.184978, 18.225622], [4.039669, 4.070057, 16.118487], [2.489797, 3.851593, 18.252466], [7.925754, 10.073951, 16.134712], [6.375124, 9.906801, 18.189666], [3.66809, 6.725406, 16.140739], [2.125283, 6.468551, 18.201953], [6.18271, 5.722132, 16.143165], [4.661313, 5.544233, 18.273199], [3.285354, 9.416169, 16.100107], [0.416734, 2.141605, 18.21412], [5.780229, 8.416187, 16.133762], [4.257736, 8.169572, 18.232619], [1.549224, 5.049625, 11.85374], [6.744457, 7.173854, 14.006943], [4.054473, 4.050647, 11.844917], [2.507241, 3.82872, 14.003605], [7.910844, 10.067573, 11.860994], [6.368734, 9.854477, 14.011397], [3.661501, 6.720672, 11.840802], [2.120823, 6.497823, 14.005657], [6.172593, 5.725614, 11.855891], [4.633011, 5.502563, 14.019895], [1.923936, 2.368489, 11.849815], [0.383732, 2.155296, 13.99988], [5.786143, 8.393932, 11.855855], [4.23963, 8.171379, 14.016644], [1.622238, 5.03875, 7.640122], [6.764555, 7.179211, 9.741753], [4.036976, 4.044691, 7.632622], [2.513121, 3.805672, 9.728886], [7.878681, 10.081303, 7.640669], [5.010843, 2.807336, 9.762901], [3.637635, 6.68282, 7.584277], [2.112224, 6.502581, 9.719521], [6.159208, 5.759993, 7.656279], [4.624528, 5.495915, 9.721134], [1.912095, 2.314523, 7.671173], [0.364678, 2.149043, 9.725783], [5.803502, 8.370088, 7.613211], [4.252063, 8.153317, 9.739669]]}}, {"cell": "Σ7(0001) twist boundary with one Ba", "site": "in place of one Ru, with the grains slid, 10 neighbours at 2.45–2.90 Å and the next at 3.43", "energy_from_the_grain_eV": -2.067, "k_mesh": [5, 5, 1], "energy_eV": -494882.29319005134, "stress_GPa": [[-3.0021, 0.0039, -0.0205], [0.0039, -3.0765, -0.2835], [-0.0205, -0.2835, -4.906]], "total_site_moment_bohr_magnetons": 0.0, "start_made_by": "relaxation in the learned potential PET-OMat", "start_angstrom": {"symbols": ["Ru", "Ru", "Ru", "Ru", "Ru", "Ru", "Ru", "Ru", "Ru", "Ru", "Ru", "Ru", "Ru", "Ru", "Ru", "Ru", "Ru", "Ru", "Ru", "Ru", "Ru", "Ru", "Ru", "Ru", "Ru", "Ru", "Ru", "Ru", "Ru", "Ru", "Ru", "Ru", "Ru", "Ru", "Ru", "Ru", "Ru", "Ru", "Ru", "Ru", "Ru", "Ru", "Ru", "Ru", "Ru", "Ru", "Ru", "Ru", "Ru", "Ru", "Ru", "Ru", "Ru", "Ba", "Ru", "Ru", "Ru", "Ru", "Ru", "Ru", "Ru", "Ru", "Ru", "Ru", "Ru", "Ru", "Ru", "Ru", "Ru", "Ru", "Ru", "Ru", "Ru", "Ru", "Ru", "Ru", "Ru", "Ru", "Ru", "Ru", "Ru", "Ru", "Ru", "Ru"], "cell": [[6.75925, 2.341473, 0.0], [1.35185, 7.024419, 0.0], [0.225308, 2.809767, 25.827049]], "positions": [[1.38084, 3.101125, 22.745117], [6.746025, 4.619186, 20.892726], [2.674008, 5.397337, 22.683974], [1.298291, 4.630289, 20.596609], [4.035722, 7.765867, 22.696436], [2.711971, 6.941134, 20.576495], [5.396083, 10.0573, 22.688046], [4.026015, 9.384685, 20.573388], [5.323805, 5.424036, 22.747617], [4.018966, 4.600769, 20.577745], [6.704199, 7.752016, 22.691066], [5.310587, 6.912154, 20.556698], [8.094029, 10.013498, 22.743542], [6.797092, 9.272749, 20.532014], [1.09406, 0.256535, 1.130554], [8.081656, 11.650659, 24.817194], [2.4549, 2.600039, 1.120117], [1.320046, 4.635712, 24.820464], [3.804604, 4.944435, 1.146567], [2.692506, 6.962128, 24.817298], [5.1536, 7.280512, 1.132381], [4.034253, 9.305743, 24.820892], [5.153519, 2.600322, 1.13111], [4.022016, 4.610908, 24.804574], [6.507517, 4.93411, 1.143592], [5.374531, 6.971289, 24.810989], [7.859386, 7.275784, 1.118676], [6.727356, 9.296207, 24.826033], [2.351164, 7.310864, 5.317658], [7.840528, 8.841831, 3.240274], [2.520723, 2.625789, 5.344521], [1.114622, 1.832123, 3.246075], [3.839752, 4.999662, 5.300075], [2.47336, 4.150936, 3.243577], [5.141096, 7.242397, 5.349919], [3.790252, 6.530302, 3.223746], [5.1477, 2.595886, 5.299752], [3.79937, 1.807102, 3.21573], [6.522049, 4.9169, 5.397251], [5.166087, 4.163491, 3.242206], [7.864636, 7.255441, 5.252522], [6.491912, 6.492557, 3.23398], [1.139368, 5.165686, 16.079875], [6.384073, 7.496483, 18.252878], [3.684201, 4.227908, 16.075381], [2.213227, 4.032582, 18.219016], [7.473532, 10.165134, 15.995137], [5.788545, 9.942297, 18.266234], [3.212083, 6.898882, 16.078545], [1.7048, 6.529625, 18.233608], [5.72718, 5.931195, 15.997818], [4.094727, 5.741619, 18.200127], [2.92977, 9.559568, 15.996031], [-0.041573, 2.320903, 18.391269], [5.383253, 8.551738, 16.073742], [3.98072, 8.218081, 18.251507], [1.134335, 5.199561, 11.819717], [6.346271, 7.332124, 13.944046], [3.644639, 4.193878, 11.812193], [2.111904, 3.982466, 13.95465], [7.505734, 10.216605, 11.827803], [5.945832, 9.997491, 13.95056], [3.256225, 6.873947, 11.810533], [1.711118, 6.633322, 13.947083], [5.761492, 5.874498, 11.823004], [4.205709, 5.658878, 13.950356], [1.514009, 2.522898, 11.816172], [-0.026037, 2.306941, 13.974511], [5.375853, 8.548621, 11.793191], [3.838213, 8.314706, 13.952517], [1.113867, 5.233348, 7.680138], [6.326876, 7.315445, 9.703863], [3.59787, 4.10557, 7.636371], [2.082769, 3.960102, 9.706951], [7.561175, 10.214772, 7.600541], [4.630649, 2.967039, 9.715093], [3.344352, 6.842499, 7.631417], [1.727108, 6.664959, 9.708047], [5.727046, 5.895928, 7.616111], [4.22238, 5.619958, 9.704108], [1.48415, 2.520669, 7.622154], [-0.041125, 2.300282, 9.737034], [5.368646, 8.56666, 7.569391], [3.82539, 8.324579, 9.694081]]}, "relaxed_by_dft_angstrom": {"symbols": ["Ru", "Ru", "Ru", "Ru", "Ru", "Ru", "Ru", "Ru", "Ru", "Ru", "Ru", "Ru", "Ru", "Ru", "Ru", "Ru", "Ru", "Ru", "Ru", "Ru", "Ru", "Ru", "Ru", "Ru", "Ru", "Ru", "Ru", "Ru", "Ru", "Ru", "Ru", "Ru", "Ru", "Ru", "Ru", "Ru", "Ru", "Ru", "Ru", "Ru", "Ru", "Ru", "Ru", "Ru", "Ru", "Ru", "Ru", "Ru", "Ru", "Ru", "Ru", "Ru", "Ru", "Ba", "Ru", "Ru", "Ru", "Ru", "Ru", "Ru", "Ru", "Ru", "Ru", "Ru", "Ru", "Ru", "Ru", "Ru", "Ru", "Ru", "Ru", "Ru", "Ru", "Ru", "Ru", "Ru", "Ru", "Ru", "Ru", "Ru", "Ru", "Ru", "Ru", "Ru"], "cell": [[6.75925, 2.341473, 0.0], [1.35185, 7.024419, 0.0], [0.225308, 2.809767, 25.827049]], "positions": [[1.37127, 3.089922, 22.735436], [6.727252, 4.612272, 20.864298], [2.673394, 5.397523, 22.685382], [1.313359, 4.629225, 20.59785], [4.031381, 7.756169, 22.684753], [2.698489, 6.951517, 20.585826], [5.393186, 10.063779, 22.691053], [4.030216, 9.356802, 20.560203], [5.321656, 5.420099, 22.736842], [4.010294, 4.602661, 20.581636], [6.710232, 7.73526, 22.693364], [5.324572, 6.931598, 20.560515], [8.086995, 10.018329, 22.73552], [6.781016, 9.26558, 20.544506], [1.090606, 0.244168, 1.119165], [8.081251, 11.63833, 24.819012], [2.450751, 2.581171, 1.124638], [1.315562, 4.628014, 24.813014], [3.800871, 4.930535, 1.127575], [2.690212, 6.951505, 24.819791], [5.154159, 7.263689, 1.129743], [4.034129, 9.295582, 24.818527], [5.143635, 2.585075, 1.125315], [4.014033, 4.60119, 24.805699], [6.506702, 4.917807, 1.139859], [5.373706, 6.961198, 24.816891], [7.855819, 7.255498, 1.115732], [6.723942, 9.286604, 24.813983], [2.371575, 7.286848, 5.316197], [7.841909, 8.815979, 3.238215], [2.496041, 2.584395, 5.320657], [1.104565, 1.801274, 3.243103], [3.831852, 4.956958, 5.305626], [2.461781, 4.135178, 3.242861], [5.130448, 7.234313, 5.343401], [3.791604, 6.498325, 3.225226], [5.153183, 2.580471, 5.322456], [3.799361, 1.786913, 3.211167], [6.51475, 4.864529, 5.380277], [5.15688, 4.142707, 3.249473], [7.843639, 7.216686, 5.280226], [6.489951, 6.469575, 3.227038], [1.142547, 5.16134, 16.083015], [6.373589, 7.508821, 18.246924], [3.681622, 4.241181, 16.077919], [2.217719, 4.049914, 18.225495], [7.482123, 10.176655, 16.010028], [5.799302, 9.942942, 18.23226], [3.215454, 6.895571, 16.075544], [1.703989, 6.533162, 18.213826], [5.737141, 5.92742, 16.013147], [4.106717, 5.734615, 18.232078], [2.931912, 9.567354, 16.016849], [-0.029363, 2.316853, 18.409926], [5.384353, 8.554688, 16.07575], [3.96663, 8.229662, 18.219463], [1.135367, 5.215272, 11.829681], [6.357513, 7.342302, 13.949803], [3.648149, 4.208988, 11.827603], [2.113537, 3.990332, 13.946157], [7.50954, 10.233045, 11.825396], [5.945183, 10.008777, 13.953916], [3.263242, 6.885746, 11.82493], [1.709616, 6.646823, 13.950436], [5.767486, 5.889811, 11.822313], [4.214833, 5.66807, 13.950214], [1.517903, 2.537259, 11.823242], [-0.022304, 2.314061, 13.986179], [5.380675, 8.563439, 11.80441], [3.844313, 8.32184, 13.949683], [1.129367, 5.258362, 7.663694], [6.340255, 7.343899, 9.702207], [3.620377, 4.150361, 7.642565], [2.090452, 3.989273, 9.706786], [7.543663, 10.258374, 7.597344], [4.627697, 2.985874, 9.714924], [3.336197, 6.889263, 7.613176], [1.726337, 6.686918, 9.71375], [5.738541, 5.922552, 7.612028], [4.226951, 5.647775, 9.7029], [1.496714, 2.551419, 7.636676], [-0.037346, 2.322121, 9.75144], [5.361941, 8.572773, 7.58466], [3.835031, 8.341094, 9.691615]]}}], "run_times": ["r²SCAN lattice constants in the DFT code (2 atoms): 54 s on 16 vCPUs (Intel Xeon).", "r²SCAN equation of state in the DFT code (2 atoms): 19 s on 16 vCPUs (AMD EPYC).", "vibrations with the learned potential PET-OMat (96 atoms): 56 s on 16 vCPUs (AMD EPYC).", "search for sites, and vibrations, with the learned potential PET-OMat, 4 runs (80 to 96 atoms): 72 to 183 s each on 16 vCPUs (AMD EPYC).", "r²SCAN relaxation, 9 runs (80 to 96 atoms): 39 to 698 s each on 16 vCPUs (AMD EPYC, Intel Xeon).", "search for the boundary's structure with the learned potential PET-OMat, 3 runs (80 to 88 atoms): 65 to 67 s each on 16 vCPUs (AMD EPYC)."]}